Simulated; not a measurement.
{"material": "anatase TiO₂ with 4 Ce for Ti in 8 formula units, with its cations in a quasi-random order, stress-free", "wanted": "its permittivity, soft modes and gap, as a capacitor's dielectric", "series": ["anatase TiO₂ with 4 M for Ti in 8 formula units, with its cations in a quasi-random order, stress-free: M changes", "anatase TiO₂ with n times 1 Ce for Ti, with its cations in a quasi-random order, stress-free: the share changes"], "method": "Plane-wave PAW DFT in VASP 6.6.1 (a patched build, r10 and r13), at 0 K and without spin, in a neutral periodic cell, Ti₄Ce₄O₁₆. It has a cutoff of 600 eV, mostly the GW potentials, a correction for Pulay stress, and 8 k-points, moved a quarter of a step off Γ. Its cations' order is the one in that cell whose pair correlations are nearest to a random alloy's. The learned potential PET-MAD searched for distortions from 34 shaken starts, and PBEsol relaxed its lowest 3 minima and went on from the lowest. As the cell repeats, its added Ce atoms form endless sheets of sites under 4 Å apart. Each functional relaxed the atoms and the lattice itself, and went on downhill wherever a vibration at Γ was unstable, alone or with a strain, whose stiffness was taken from the learned potential. So only distortions with this cell's period were tried. Since the functionals then had different forms of the anatase cell, r²SCAN+rVV10, PBEsol and the LDA each relaxed another functional's form too. Each functional's values are for the lowest minimum of this phase that it reached, to within 0.5 meV per formula unit, and any force constants that it takes from PBEsol are for PBEsol's own relaxation of that form or of its start. Force constants are by central differences: along all 69 directions in PBEsol, and along the soft and polar ones (14 in r²SCAN+rVV10 and 52 in the LDA) in the others, with PBEsol's between the rest. Optical permittivities and Born charges are by perturbation theory, which VASP doesn't have for meta-GGAs. So each permittivity that is labelled r²SCAN+rVV10 has that functional's structure and forces, but PBEsol's optical part and Born charges on that structure. For fields of 1 MV/cm, the atoms are relaxed at fixed strain under the field's forces on their zero-field Born charges, with the symmetry that the field leaves. Gaps are on a finer mesh through Γ. A hybrid's is for the r²SCAN+rVV10 structure, as PBEsol's gap there plus the hybrid's change from it on a coarse mesh. The dielectric-dependent hybrid is PBE0 with its share of exact exchange set to 1 over PBEsol's mean optical permittivity there.", "definitions": "Permittivities are relative and at fixed strain, for one domain with classical ions at 0 K, and have no part from moving walls, hopping defects or carriers. a, b and c are the conventional axes of the ideal anatase structure, as this cell deforms them. Where it shears them, values along a, b and c are along the three perpendicular directions that lie nearest to them. A mean is a third of the trace. A numerical range is for every force constant being 0.1 eV/Å² stiffer or softer, and a permittivity is given as over a value where a direction that carries a dipole is too flat to resolve. The permittivity between two fields is the change in electric displacement over the change in field, each applied to the relaxed cell. An axis's soft mode is the lowest transverse vibration that gives at least a tenth of the ions' permittivity along it, or else the one that gives most. Where several give about a tenth, a slight change in the forces can change which that is. A negative frequency is an imaginary one. A polar distortion is one that allows a polarisation which the ions on their ideal sites wouldn't, and may be only a dopant's off-centring. Shifts are from the nearest ideal sites, less the anions' mean shift. Their polarisation has no part from the electrons, and includes that of the atoms that move around a dopant or vacancy, which isn't ferroelectricity. Space groups hold within 0.012 Å, and coordinations are Hoppe's effective ones. A cell's framework is the bonds of the cations on Ti's sites, up to 1.3 times each one's mean length. The cell counts as its phase while it keeps most of the ideal framework's bonds, gains few others, and keeps roughly its shape, so it may be tilted, distorted, or rebuilt around a dopant.", "known_errors": ["Against measurements, where the first method is judged by marks that were set beforehand. In these checks alone, a cell with any polar distortion counts as having a 1/ε of 0, since none of the measured crystals is ferroelectric.", "1/ε of rutile, anatase, SnO₂ and GeO₂ at room temperature, in r²SCAN+rVV10, PBEsol and the LDA: 7 values are off by a mean 27%, 31% and 21%, or with signs −23%, −31% and −19% (mark 20%). That misses.", "1/ε of rutile, titanates and BaZrO₃ under 50 K, in r²SCAN+rVV10, PBEsol and the LDA: 6 values are off by a mean 32%, 49% and 31%, or with signs −27%, −49% and −2.7% (mark 20%). That misses.", "1/ε between undoped oxides or their axes, in r²SCAN+rVV10, PBEsol and the LDA: 20 changes are off by 23%, 24% and 26% of their mean size (mark 50%); the sign is right in 20, 20 and 20 of 20 (mark 80%). That passes. Scored again afterwards, with each polar cell's own permittivity: 20 changes are off by 24%, 26% and 26% of their mean size; the sign is right in 20, 19 and 20 of 20.", "1/ε with doping or alloying, in rutile, perovskites and MgO, where Al in rutile has only a sign, in r²SCAN+rVV10, PBEsol and the LDA: 7 changes are off by 132%, 122% and 136% of their mean size (mark 50%); the sign is right in 8, 5 and 7 of 10 (mark 80%). That misses. Scored again afterwards, with each polar cell's own permittivity: 7 changes are off by 62%, 72% and 63% of their mean size; the sign is right in 8, 6 and 7 of 10.", "SrTiO₃'s permittivity between ±1 MV/cm at room temperature, from a fit that is probably extrapolated, and which of two directions in rutile a field lowers more, in r²SCAN+rVV10, PBEsol and the LDA: 1 value is off by 39%, 54% and 17%, or with signs 39%, 54% and 17% (mark 30%); the sign is right in 1, 1 and 1 of 1 (mark 100%). That misses.", "Undoped oxides' soft modes at room temperature, in r²SCAN+rVV10, PBEsol and the LDA: 11 values are off by a mean 17%, 27% and 15%, or with signs −14%, −27% and −9% (mark 15%). That misses.", "Undoped oxides' lattice constants at room temperature, in r²SCAN+rVV10, PBEsol and the LDA: 12 values are off by a mean 0.2%, 0.3% and 1.2%, or with signs −0.2%, −0.3% and −1.2% (mark 0.5%). That passes.", "Undoped oxides' optical permittivity, which for the first method is PBEsol's on its structure, in r²SCAN+rVV10, PBEsol and the LDA: 7 values are off by a mean 15%, 16% and 15%, or with signs 15%, 16% and 15% (mark 10%). That misses.", "Undoped oxides' gaps, mostly optical ones, in HSE06, the dielectric-dependent hybrid, r²SCAN+rVV10, PBEsol and the LDA: 18 values are off by a mean 8%, 6%, 29%, 42% and 40%, or with signs −2.6%, 3.0%, −29%, −42% and −40% (mark 10%); 11 changes are off by 38%, 20%, 38%, 48% and 43% of their mean size (mark 50%); the sign is right in 10, 11, 10, 9 and 10 of 11 (mark 80%). That passes.", "A ferroelectric cell's permittivity is that of one frozen domain. So a dopant or strain that makes it more polar can lower it here, and yet raise it at room temperature, by bringing the Curie point nearer. No such permittivity has a check against measurements.", "A finer k-mesh moved a soft mode's force constant by up to 0.1 eV/Å² in rutile, anatase and SrTiO₃, which is about 3% of a permittivity of 100, and 30% of one of 1,000. Equivalent axes can differ by as much. Four cases were repeated whole on finer meshes, which moved their gaps by under 1%.", "In the first 63 repeats in Quantum ESPRESSO, with other potentials, PBEsol's 1/ε differed by a median 3%. Soft crystals differed more: KTaO₃'s permittivity was about 330 here and 2,500 there, and BaO's 109 and 75.", "A doped cell is one arrangement, and not an average over them. So the arrangement, and the cell's shape, can decide the sign of a change, and of a trend with the share.", "The learned potential slightly favours polar forms. Of the first 135 cells that were searched again from another seed, two ended lower, by 1 and 4 meV per formula unit. "], "doubts": ["Some of these results are doubtful; see the notes after them."], "static_permittivity_along_a_b_c": {"r²SCAN+rVV10": [34.1, 34.1, 31.0], "PBEsol": [35.6, 35.6, 32.6], "LDA": [29.9, 29.9, 28.8]}, "mean_static_permittivity": {"r²SCAN+rVV10": 33.1, "PBEsol": 34.6, "LDA": 29.5}, "principal_static_permittivities": {"r²SCAN+rVV10": [26.0, 26.3, 46.9], "PBEsol": [26.6, 27.0, 50.4], "LDA": [24.5, 24.5, 39.7]}, "optical_permittivity_along_a_b_c": {"PBEsol on the r²SCAN+rVV10 structure": [6.71, 6.71, 6.85], "PBEsol": [6.67, 6.67, 6.75], "LDA": [6.72, 6.72, 6.91]}, "along b (the most polarisable axis in PBEsol)": {"static_permittivity's_numerical_range": {"r²SCAN+rVV10": [33.3, 35.0], "PBEsol": [34.8, 36.7], "LDA": [29.3, 30.6]}, "permittivity_between_fields_of_±1_MV_per_cm": {"r²SCAN+rVV10": 33.9, "PBEsol": 35.3, "LDA": 29.9}, "polarisation_gained_in_each_field_uC_per_cm2": {"r²SCAN+rVV10": [2.94, 2.88], "PBEsol": [3.1, 2.98], "LDA": [2.58, 2.53]}, "energy_stored_in_each_field_J_per_cm3": {"r²SCAN+rVV10": [1.47, 1.43], "PBEsol": [1.55, 1.47], "LDA": [1.29, 1.26]}}, "soft_mode_along_a_b_c_per_cm": {"r²SCAN+rVV10": [98, 98, 160], "PBEsol": [94, 94, 157], "LDA": [103, 103, 162]}, "its_share_of_the_ions'_permittivity": {"r²SCAN+rVV10": [0.14, 0.14, 0.19], "PBEsol": [0.15, 0.15, 0.18], "LDA": [0.1, 0.1, 0.14]}, "the_cell's_lowest_and_highest_optical_vibration_per_cm": {"PBEsol": [58, 741]}, "gap_eV": {"r²SCAN+rVV10": 2.09, "PBEsol": 1.84, "LDA": 1.91, "HSE06": 3.5, "dielectric-dependent hybrid": 3.21}, "dielectric-dependent_hybrid's_share_of_exact_exchange": 0.148, "space_group": {"r²SCAN+rVV10": "P2_1, with a polar distortion", "PBEsol": "P2_1, with a polar distortion", "LDA": "P2_1, with a polar distortion"}, "a_b_c_A": {"r²SCAN+rVV10": [3.769, 3.769, 11.595], "PBEsol": [3.778, 3.778, 11.516], "LDA": [3.734, 3.734, 11.438]}, "angles_deg": {"r²SCAN+rVV10": [101.9, 101.9, 85.0], "PBEsol": [101.6, 101.6, 84.9], "LDA": [101.9, 101.9, 84.9]}, "volume_per_formula_unit_A3": {"r²SCAN+rVV10": 39.38, "PBEsol": 39.39, "LDA": 38.13}, "mean_polar_shift_of_Ti_along_a_b_c_A": {"r²SCAN+rVV10": [-0.157, 0.157, 0.0], "PBEsol": [-0.161, 0.161, 0.0], "LDA": [-0.152, 0.152, 0.0]}, "polarisation_of_the_ions'_shifts_by_formal_charges_uC_per_cm2": {"r²SCAN+rVV10": 3.6, "PBEsol": 4.1, "LDA": 4.2}, "what_explains_them_in_r²SCAN+rVV10": {"by_element": {"Ce": {"mean_bond_A": 2.259, "shortest_bond_A": 2.17, "coordination": 6.3, "largest_shift_A": 0.97, "mean_PBEsol_born_charge_along_a_b_c_e": [5.95, 5.95, 6.15]}, "Ti": {"mean_bond_A": 1.933, "shortest_bond_A": 1.824, "coordination": 5.4, "largest_shift_A": 0.76, "mean_PBEsol_born_charge_along_a_b_c_e": [5.53, 5.53, 5.21]}, "O": {"largest_shift_A": 1.31, "mean_PBEsol_born_charge_along_a_b_c_e": [-2.87, -2.87, -2.84]}}, "framework's_bonds": {"ideal": 48, "lost": 4, "new": 4}, "valence_edge": {"over_the_mean_potential_at_the_oxygen_cores_eV": 122.18, "elements'_shares": {"O": 0.91, "Ce": 0.06}}, "conduction_edge": {"over_the_mean_potential_at_the_oxygen_cores_eV": 124.27, "elements'_shares": {"Ce": 0.98}}}, "changes": {"from": "anatase TiO₂, stress-free", "1000 over the mean static permittivity": {"r²SCAN+rVV10": 9.2, "PBEsol": 9.6, "LDA": 11.5, "methods_agree_on_the_sign": "yes"}, "the permittivity between fields of ±1 MV/cm along the most polarisable axis": {"r²SCAN+rVV10": -23.4, "PBEsol": -27.3, "LDA": -23.2, "methods_agree_on_the_sign": "yes"}, "the gap, in eV": {"r²SCAN+rVV10": -0.46, "PBEsol": -0.3, "LDA": -0.2, "HSE06": -0.19, "dielectric-dependent hybrid": -0.29, "methods_agree_on_the_sign": "yes"}}, "r²SCAN+rVV10_structure": {"cell_A": [[3.883, 3.883, -0.851], [3.603, -3.602, 0.0], [1.069, 1.069, -11.496]], "fractional_positions": {"Ce": "0.9786 0.6747 0.5338; 0.5214 0.1747 0.4662; 0.1413 0.1768 0.2534; 0.3587 0.6768 0.7466", "Ti": "0.0085 0.9804 0.9997; 0.8300 0.1797 0.7840; 0.6700 0.6797 0.2160; 0.4915 0.4804 0.0003", "O": "0.7875 0.4289 0.3107; 0.0567 0.4094 0.6927; 0.0255 0.9178 0.8322; 0.4433 0.9094 0.3073; 0.1866 0.2637 0.0511; 0.2229 0.3812 0.4167; 0.7125 0.9289 0.6893; 0.9836 0.8560 0.1654; 0.2771 0.8812 0.5833; 0.3134 0.7637 0.9489; 0.5164 0.3560 0.8346; 0.6268 0.4610 0.5859; 0.6988 0.7704 0.0472; 0.8732 0.9610 0.4141; 0.8012 0.2704 0.9528; 0.4745 0.4178 0.1678"}}, "notes_on_the_results": {"doubts": ["The anatase cell may be better seen as another phase, since in r²SCAN+rVV10 2 of its Ti's octahedra have twisted into trigonal prisms.", "The anatase cell is partly rebuilt, since its framework has 4 bonds that the ideal phase lacks.", "The anatase cell is at the edge of what counts as that phase, since in r²SCAN+rVV10, PBEsol and the LDA its bonds or its shape have changed by more than the search itself allowed.", "In r²SCAN+rVV10 and PBEsol the cell is polar, so its permittivity may be a frozen ferroelectric's, and far from that at room temperature."]}, "run_times": ["a search with the learned potential PET-MAD (24 atoms): 193 s on 16 vCPUs (AMD EPYC).", "PBEsol relaxation in VASP, 9 runs (24 atoms): 334 to 1,267 s each on 16 vCPUs (AMD EPYC, Intel Xeon).", "PBEsol forces on displaced atoms in VASP, 6 runs (24 atoms): 2,115 to 4,258 s each on 16 vCPUs (AMD EPYC, Intel Xeon).", "r²SCAN+rVV10 relaxation in VASP, 10 runs (24 atoms): 1,225 to 2,412 s each on 16 vCPUs (AMD EPYC, Intel Xeon).", "PBEsol permittivity and Born charges by perturbation theory in VASP, 3 runs (24 atoms): 693 to 1,052 s each on 16 vCPUs (AMD EPYC).", "r²SCAN+rVV10 forces on displaced atoms in VASP, 12 runs (24 atoms): 1,078 to 2,777 s each on 16 vCPUs (AMD EPYC, Intel Xeon).", "LDA relaxation in VASP, 6 runs (24 atoms): 584 to 1,301 s each on 16 vCPUs (AMD EPYC, Intel Xeon).", "LDA forces on displaced atoms in VASP, 7 runs (24 atoms): 276 to 2,265 s each on 16 vCPUs (AMD EPYC, Intel Xeon).", "r²SCAN+rVV10 relaxation under constant forces in VASP, 2 runs (24 atoms): 1,402 to 1,486 s each on 16 vCPUs (AMD EPYC).", "r²SCAN+rVV10 levels on a fine mesh in VASP (24 atoms): 4,460 s on 16 vCPUs (AMD EPYC).", "PBEsol relaxation under constant forces in VASP, 2 runs (24 atoms): 339 to 400 s each on 16 vCPUs (AMD EPYC).", "PBEsol levels on a fine mesh in VASP, 3 runs (24 atoms): 616 to 1,471 s each on 16 vCPUs (AMD EPYC).", "LDA permittivity and Born charges by perturbation theory in VASP (24 atoms): 751 s on 16 vCPUs (AMD EPYC).", "LDA relaxation under constant forces in VASP, 2 runs (24 atoms): 554 to 570 s each on 16 vCPUs (AMD EPYC).", "LDA levels on a fine mesh in VASP (24 atoms): 917 s on 16 vCPUs (AMD EPYC).", "HSE06 single point in VASP, 2 runs (24 atoms): 1,015 to 1,301 s each on 32 vCPUs (AMD EPYC).", "dielectric-dependent hybrid single point in VASP (24 atoms): 1,169 s on 32 vCPUs (Intel Xeon).", "a relaxation with the learned potential PET-MAD (24 atoms): 35 s on 8 vCPUs (AMD EPYC)."]}